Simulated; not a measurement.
{"formula": "CsKAu4P2", "space_group": "I-4m2", "property": "band gap", "method": {"name": "HSE06, without phonons or spin–orbit coupling, but for the values that name the coupling", "program": "dft", "known_error": "In our tests on 150 semiconductors to which it gave 1 to 4 eV, HSE06 missed the measured gap by 0.3 eV on average, and was up to about 1 eV too narrow in ionic ones."}, "notes": ["The change that spin–orbit coupling makes to the gap is from HSE06 made self-consistent with it.", "In our tests on 16 gaps under 4 eV, HSE06 with the coupling was 0.2 eV narrower than measured on average, and it can be 1 eV narrower in an ionic crystal."], "structure": {"cell": {"a": 5.853, "c": 14.529}, "sites": [["Cs", "2a", 0, 0, 0], ["K", "2c", 0, 0.5, 0.25], ["Au", "8i", 0.2475, 0, 0.3735], ["P", "2b", 0, 0, 0.5], ["P", "2d", 0, 0.5, 0.75]], "relaxed_in": "r²SCAN+rVV10", "starting_structure": "a calculated one from the Open Quantum Materials Database"}, "values": {"band_gap_eV": 1.24, "gap_type": "direct", "valence_top_at": "Γ", "conduction_bottom_at": "Γ", "least_direct_gap_eV": 1.24, "band_gap_with_spin_orbit_eV": 1.08, "least_direct_gap_with_spin_orbit_eV": 1.08}, "ground_state": {"method": "r²SCAN+rVV10", "program": "dft", "energy_above_hull_meV_per_atom": 49, "band_gap_eV": 0.93, "band_gap_with_spin_orbit_eV": 0.78, "magnetic_order": "none"}, "notes_on_the_results": {"notes": ["The remaining notes are on the crystal's structure and ground state.", "The crystal's relaxation began in space group I-4 with 8 atoms in the primitive cell, and ended within 0.03 Å of the higher symmetry of space group I-4m2."]}, "run_times": {"this_property": ["HSE06 single point with band energies (8 atoms, 75 k-points, bands at 6 k-points): 66 s on 16 vCPUs (Intel Xeon).", "HSE06 single point (8 atoms, 16 k-points): 9 s on 16 vCPUs (Intel Xeon).", "HSE06+SOC single point (8 atoms, 16 k-points): 21 s on 16 vCPUs (AMD EPYC).", "Together these used 26 vCPU-minutes."]}}